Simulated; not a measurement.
{"formula": "Zr2Ir2SbAs", "space_group": "Pm", "property": "electric field gradients and quadrupole couplings", "method": {"name": "r²SCAN", "program": "dft", "known_error": "These runs use's own PAW data, which differ from the ground state's."}, "notes": ["The gradients are for atoms at rest. Vzz is the tensor's principal value of largest size. A coupling is the size of eQVzz/h, for the isotope's tabulated quadrupole moment Q (Stone, IAEA, INDC(NDS)-0833, 2021). A site's number counts its element's sites in the structure's order.", "Spin–orbit coupling is left out, which can move the gradients at and beside Ir and Sb. In our tests it moved some heavy elements' by next to nothing, and Bi's in Bi₂Se₃ by over half.", "The remaining notes are on the crystal's structure and ground state.", "With spin–orbit coupling a gap in r²SCAN is usually too narrow, so it needn't be nearer the real one than the gap without."], "caution": "Some of these results are doubtful; see the notes after them.", "values": {"sites": {"Zr1": {"Vzz_1e21_V_per_m2": 1.25, "asymmetry": 0.24, "isotope": "91Zr", "quadrupole_coupling_size_MHz": 5.31, "highest_NQR_line_MHz": 1.58}, "Zr2": {"Vzz_1e21_V_per_m2": -2.17, "asymmetry": 0.02, "isotope": "91Zr", "quadrupole_coupling_size_MHz": 9.24, "highest_NQR_line_MHz": 2.77}, "Zr3": {"Vzz_1e21_V_per_m2": -1.02, "asymmetry": 0.46, "isotope": "91Zr", "quadrupole_coupling_size_MHz": 4.34, "highest_NQR_line_MHz": 1.25}, "Zr4": {"Vzz_1e21_V_per_m2": -1.45, "asymmetry": 0.23, "isotope": "91Zr", "quadrupole_coupling_size_MHz": 6.17, "highest_NQR_line_MHz": 1.83}, "Zr5": {"Vzz_1e21_V_per_m2": 1.35, "asymmetry": 0.04, "isotope": "91Zr", "quadrupole_coupling_size_MHz": 5.75, "highest_NQR_line_MHz": 1.73}, "Zr6": {"Vzz_1e21_V_per_m2": 1.1, "asymmetry": 0.64, "isotope": "91Zr", "quadrupole_coupling_size_MHz": 4.7, "highest_NQR_line_MHz": 1.32}, "Zr7": {"Vzz_1e21_V_per_m2": -1.28, "asymmetry": 0.61, "isotope": "91Zr", "quadrupole_coupling_size_MHz": 5.46, "highest_NQR_line_MHz": 1.54}, "Zr8": {"Vzz_1e21_V_per_m2": 2.0, "asymmetry": 0.13, "isotope": "91Zr", "quadrupole_coupling_size_MHz": 8.5, "highest_NQR_line_MHz": 2.54}, "Ir1": {"Vzz_1e21_V_per_m2": -3.97, "asymmetry": 0.1, "Vzz_axis": "along a (along its bonds to Sb and Zr)", "isotope": "191Ir", "quadrupole_coupling_size_MHz": 78.4, "highest_NQR_line_MHz": 39.3}, "Ir2": {"Vzz_1e21_V_per_m2": -3.93, "asymmetry": 0.7, "Vzz_axis": "at 19° to its shortest bond (to Zr)", "isotope": "191Ir", "quadrupole_coupling_size_MHz": 77.5, "highest_NQR_line_MHz": 41.8}, "Ir3": {"Vzz_1e21_V_per_m2": 2.3, "asymmetry": 0.56, "Vzz_axis": "along its bonds to Sb and Zr", "isotope": "191Ir", "quadrupole_coupling_size_MHz": 45.3, "highest_NQR_line_MHz": 23.8}, "Ir4": {"Vzz_1e21_V_per_m2": -3.7, "asymmetry": 0.87, "Vzz_axis": "at 37° to its shortest bond (to Zr)", "isotope": "191Ir", "quadrupole_coupling_size_MHz": 73.0, "highest_NQR_line_MHz": 40.9}, "Ir5": {"Vzz_1e21_V_per_m2": -4.62, "asymmetry": 0.07, "Vzz_axis": "along a (along its bonds to Sb and Zr)", "isotope": "191Ir", "quadrupole_coupling_size_MHz": 91.2, "highest_NQR_line_MHz": 45.7}, "Ir6": {"Vzz_1e21_V_per_m2": 5.69, "asymmetry": 0.33, "Vzz_axis": "along c (along its bonds to As and Zr)", "isotope": "191Ir", "quadrupole_coupling_size_MHz": 112, "highest_NQR_line_MHz": 57.1}, "Ir7": {"Vzz_1e21_V_per_m2": 3.1, "asymmetry": 0.52, "Vzz_axis": "along its bonds to As and Zr", "isotope": "191Ir", "quadrupole_coupling_size_MHz": 61.1, "highest_NQR_line_MHz": 31.9}, "Ir8": {"Vzz_1e21_V_per_m2": 5.99, "asymmetry": 0.1, "Vzz_axis": "along a (along its bonds to As and Zr)", "isotope": "191Ir", "quadrupole_coupling_size_MHz": 118, "highest_NQR_line_MHz": 59.2}, "Sb1": {"Vzz_1e21_V_per_m2": -0.75, "asymmetry": 0.35, "isotope": "121Sb", "quadrupole_coupling_size_MHz": 9.87, "highest_NQR_line_MHz": 2.89}, "Sb2": {"Vzz_1e21_V_per_m2": -2.13, "asymmetry": 0.89, "isotope": "121Sb", "quadrupole_coupling_size_MHz": 28.0, "highest_NQR_line_MHz": 7.53}, "Sb3": {"Vzz_1e21_V_per_m2": 1.99, "asymmetry": 0.05, "isotope": "121Sb", "quadrupole_coupling_size_MHz": 26.1, "highest_NQR_line_MHz": 7.82}, "Sb4": {"Vzz_1e21_V_per_m2": 2.49, "asymmetry": 0.68, "isotope": "121Sb", "quadrupole_coupling_size_MHz": 32.7, "highest_NQR_line_MHz": 9.13}, "As1": {"Vzz_1e21_V_per_m2": -0.94, "asymmetry": 0.9, "isotope": "75As", "quadrupole_coupling_size_MHz": 7.09, "highest_NQR_line_MHz": 3.99}, "As2": {"Vzz_1e21_V_per_m2": -1.49, "asymmetry": 0.82, "isotope": "75As", "quadrupole_coupling_size_MHz": 11.2, "highest_NQR_line_MHz": 6.2}, "As3": {"Vzz_1e21_V_per_m2": -1.03, "asymmetry": 0.3, "isotope": "75As", "quadrupole_coupling_size_MHz": 7.74, "highest_NQR_line_MHz": 3.93}, "As4": {"Vzz_1e21_V_per_m2": -1.68, "asymmetry": 0.25, "isotope": "75As", "quadrupole_coupling_size_MHz": 12.6, "highest_NQR_line_MHz": 6.37}}}, "structure": {"cell": {"a": 10.792, "b": 4.408, "c": 10.792, "beta": 109.49}, "sites": [["Zr", "1a", 0, 0, 0], ["Zr", "1a", 0.2422, 0, 0.7452], ["Zr", "1a", 0.4895, 0, 0.4944], ["Zr", "1a", 0.7377, 0, 0.2504], ["Zr", "1b", 0.1228, 0.5, 0.3727], ["Zr", "1b", 0.3662, 0.5, 0.1248], ["Zr", "1b", 0.6126, 0.5, 0.8677], ["Zr", "1b", 0.8681, 0.5, 0.6249], ["Ir", "1a", 0.2448, 0, 0.4961], ["Ir", "1a", 0.4899, 0, 0.2494], ["Ir", "1a", 0.7418, 0, 0.9972], ["Ir", "1a", 0.9963, 0, 0.7514], ["Ir", "1b", 0.122, 0.5, 0.1243], ["Ir", "1b", 0.363, 0.5, 0.8688], ["Ir", "1b", 0.6135, 0.5, 0.6179], ["Ir", "1b", 0.864, 0.5, 0.3739], ["Sb", "1a", 0.4904, 0, 0.9969], ["Sb", "1a", 0.7422, 0, 0.7473], ["Sb", "1a", 0.9925, 0, 0.4972], ["Sb", "1b", 0.867, 0.5, 0.1228], ["As", "1a", 0.2443, 0, 0.2484], ["As", "1b", 0.1196, 0.5, 0.8727], ["As", "1b", 0.3671, 0.5, 0.6207], ["As", "1b", 0.6158, 0.5, 0.3738]], "relaxed_in": "r²SCAN", "starting_structure": "a calculated one from the Open Quantum Materials Database"}, "ground_state": {"method": "r²SCAN", "program": "dft", "energy_above_hull_meV_per_atom": 16, "magnetic_order": "none"}, "notes_on_the_results": {"notes": ["By Löwdin's projections in the DFT code, Ir5's d orbitals hold 8.10 electrons, and dxy + dx²−y² − (dxz + dyz)/2 − dz² is −0.01, with z along the axis of Vzz; Ir6's d orbitals hold 8.12 electrons, and dxy + dx²−y² − (dxz + dyz)/2 − dz² is 0.00, with z along the axis of Vzz; Ir8's d orbitals hold 8.14 electrons, and dxy + dx²−y² − (dxz + dyz)/2 − dz² is +0.01, with z along the axis of Vzz. These counts move charge from anions to cations, so they compare only between sites with like neighbours, and to about 0.03 electron. A positive imbalance makes Vzz more positive, but uneven p orbitals, which aren't counted, often outweigh it.", "The gradient at Ir1, Ir2, Ir3, Ir4, Ir5, Ir6, Ir7 and Ir8 is less sure than the known error says.", "Where the asymmetry is near 1, Vzz's sign and axis say little.", "The remaining notes are on the crystal's structure and ground state.", "The ground state's band edges weren't searched for again with spin–orbit coupling, so its gap with that may be too wide.", "Without spin–orbit coupling, a narrow gap in r²SCAN of a compound of Sb, Te, Hg or Tl can be too wide as well as too narrow."]}, "run_times": {"this_property": ["r²SCAN single point with electric field gradients (24 atoms, 84 k-points): 81 s on 4 vCPUs (Intel Xeon).", "r²SCAN single point (24 atoms, 84 k-points): 44 s on 16 vCPUs (AMD EPYC).", "Together these used 17 vCPU-minutes."]}}